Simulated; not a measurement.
{"formula": "Y2Ti2O5Se2", "space_group": "I4/mmm", "property": "band gap", "method": {"name": "HSE06, without phonons or spin–orbit coupling, but for the values that name the coupling", "program": "dft", "known_error": "In our tests on 150 semiconductors to which it gave 1 to 4 eV, HSE06 missed the measured gap by 0.3 eV on average, and was up to about 1 eV too narrow in ionic ones."}, "notes": ["The change that spin–orbit coupling makes to the gap is from HSE06 made self-consistent with it.", "In our tests on 16 gaps under 4 eV, HSE06 with the coupling was 0.2 eV narrower than measured on average, and it can be 1 eV narrower in an ionic crystal.", "Coordinates of k are in the reciprocal axes of the conventional cell."], "structure": {"cell": {"a": 3.797, "c": 24.133}, "sites": [["Y", "4e", 0, 0, 0.3439], ["Ti", "4e", 0, 0, 0.0745], ["O", "2a", 0, 0, 0], ["O", "8g", 0, 0.5, 0.0936], ["Se", "4e", 0, 0, 0.201]], "relaxed_in": "r²SCAN", "starting_structure": "a calculated one from the Alexandria database"}, "values": {"band_gap_eV": 1.29, "gap_type": "direct", "valence_top_at": "Γ", "conduction_bottom_at": "Γ", "least_direct_gap_eV": 1.29, "band_gap_with_spin_orbit_eV": 1.14, "least_direct_gap_with_spin_orbit_eV": 1.14}, "ground_state": {"method": "r²SCAN", "program": "dft", "energy_above_hull_meV_per_atom": 0, "band_gap_eV": 0.56, "magnetic_order": "none"}, "notes_on_the_results": {"notes": ["The valence bands are as high at the zone-boundary point k = (0, 0, 1), to within 0.01 eV."]}, "run_times": {"this_property": ["HSE06 single point with band energies (11 atoms, 147 k-points, bands at 2 k-points): 36 s on 16 vCPUs (AMD EPYC).", "r²SCAN+SOC single point with band energies (11 atoms, 81 k-points, with a search for the band edges over many further k-points): 11 s on 16 vCPUs (AMD EPYC).", "HSE06+SOC single point with band energies (11 atoms, 147 k-points, bands at 2 k-points): 2.2 min on 32 vCPUs (AMD EPYC).", "Together these used 82 vCPU-minutes."]}}